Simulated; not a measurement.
{"formula": "Ca3PbF2", "space_group": "Cmcm", "property": "refractive index and optical absorption", "method": {"name": "r²SCAN by independent particles, moved to HSE06's gap, without excitons, local fields, phonons or spin–orbit coupling", "program": "dft", "known_error": "In our tests on 54 crystals with direct gaps over 1.2 eV, it missed the refractive index measured below the gap by 3% on average, while Abbe numbers were about a quarter too high, and absorption near the edge was often only half the measured."}, "notes": ["If p, d or f levels of Pb form a band edge, spin–orbit coupling mixes them, which can shrink the spread between polarisations.", "The onsets share the error of HSE06's gap. In our tests on ten halides of Tl or Pb, HSE06 without spin–orbit coupling missed the measured gap by 0.3 eV on average, either way.", "In our tests on five halides of Tl or Pb, HSE06's gap with the coupling was 0.4 to 1.0 eV narrower than the measured one.", "The remaining notes are on the crystal's structure and ground state.", "Without spin–orbit coupling, the gap in r²SCAN of a compound of Pb, Bi or Po can be far wider than the real one, as it is in PbTe and Bi₂Te₃.", "With spin–orbit coupling a gap in r²SCAN is usually too narrow, so it needn't be nearer the real one than the gap without."], "caution": "Some of these results are doubtful; see the notes after them.", "values": {"refractive_index_at_long_wavelengths": 3.3, "electronic_permittivity": 10.9, "refractive_index_at_589_nm": 3.59, "refractive_index_at_589_nm_by_polarisation": {"along a": 2.55, "along b": 4.09, "along c": 4.13}, "birefringence_at_long_wavelengths": 0.597, "birefringence_at_589_nm": 1.586, "abbe_number": null, "onset_of_direct_absorption_at_1_per_μm_eV": 1.33, "onset_above_band_gap_eV": 0.07, "onset_of_direct_absorption_at_10_per_μm_eV": 1.69, "direct_absorption_at_589_nm_per_μm": 63, "efficiency_of_an_ideal_solar_cell_0.5_μm_thick_by_direct_absorption_percent": 31.0}, "structure": {"cell": {"a": 9.006, "b": 11.647, "c": 5.293}, "sites": [["Ca", "4c", 0, 0.1107, 0.25], ["Ca", "8g", 0.2017, 0.387, 0.25], ["Pb", "4c", 0, 0.6945, 0.25], ["F", "8e", 0.1526, 0, 0]], "relaxed_in": "r²SCAN", "starting_structure": "a calculated one from the Alexandria database"}, "ground_state": {"method": "r²SCAN", "program": "dft", "energy_above_hull_meV_per_atom": 5, "magnetic_order": "none"}, "notes_on_the_results": {"notes": ["Every transition is moved up by 0.04 eV, which makes the least direct gap 1.27 eV, as in HSE06. That is also its band gap, to within 0.02 eV.", "The transition across r²SCAN's least direct gap, at Γ, is allowed: its Kane energy 2|p|²/m is 3.98 eV, as a mean over polarisations (12 along a, 0.00 along b and 0.00 along c). Another strong transition lies only 0.07 eV higher, and isn't counted.", "Some polarisation reaches 1 per μm at 1.28 eV, and at 1.59 eV all of them do, a spread of 0.31 eV. By axis, it is first reached at 1.28 eV along a, 1.59 eV along b and 1.42 eV along c.", "Up to 8 eV, the mean ε₂, smoothed by 0.1 eV, has peaks of 26 at 2.0 eV and 15 at 2.7 eV.", "Light of 589 nm lies above the direct gap, so the index there is the real part of a complex one, which we haven't tested and which can change fast with the wavelength. The mean index doesn't rise from 656 nm to 486, where it is 5.75 and 3.13, so it has no Abbe number.", "The mean indices, the absorption, its onsets and the efficiency are from n and k averaged over the three principal polarisations, whose permittivities are the eigenvalues of the complex tensor. The electronic permittivity is the mean of those eigenvalues in the static limit, and so needn't be the mean index squared. At 589 nm the three polarisations have indices of 2.55, 4.09 and 4.13, and coefficients 4πk/λ of 97, 10 and 81 per μm. Where the polarisations differ much, a real film or powder can be far from their mean, depending on its grains' size and orientation. Strong transitions at lower photon energies push at least one polarisation's ε₁ near or below zero there. Local fields and those transitions' lifetimes would move and weaken that resonance, so the values at this wavelength are only rough.", "Sunlight (AM1.5G) offers 37.1 mA/cm² above the band gap of 1.26 eV, of which a film 500 nm thick on a mirror, with no reflection at its front, absorbs 35.0. With only the radiative loss of a perfect absorber with that gap, a film's efficiency would be 31.0%.", "Spin–orbit coupling, which is left out, narrows the least direct gap by 0.30 eV, and may move the onsets by as much. A solar cell's efficiency could be far from this one."]}, "run_times": {"this_property": ["HSE06 single point with band energies (12 atoms, 54 k-points, bands at 5 k-points): 15 s on 16 vCPUs (AMD EPYC).", "r²SCAN single point with independent-particle optics (12 atoms, 54 k-points, 140 bands, k·p interpolation between the k-points): 1.8 min on 4 vCPUs (Intel Xeon).", "r²SCAN single point with independent-particle optics (12 atoms, 54 k-points, 1 k-point for the optics, 48 empty bands): 23 s on 4 vCPUs (Intel Xeon).", "Together these used 13 vCPU-minutes."]}}